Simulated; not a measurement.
{"what": "The passage of one Cd atom through hexagonal bilayer SiO₂ with no defect.", "series": ["Metals through hexagonal bilayer SiO₂ with no defect (the metal changes)", "Cd through openings in hexagonal bilayer SiO₂ (the opening changes)", "Cd through sheets with no defect (the sheet changes)"], "method": "Plane-wave PAW DFT in our DFT code, with a smooth cutoff about 540 eV, Gaussian smearing of 0.01 eV, a dipole correction and a search for lower electronic states at each minimum and top. Structures, and every value that names no other method, are from r²SCAN+rVV10 on Γ alone, at its own lattice constant. The values of HSE06+rVV10, rev-vdW-DF2, RPBE are single points at those structures, and not their own minima or saddles. HSE06's rVV10 has our DFT code's own fitted damping. RPBE has no dispersion. The periodic cell is neutral, with one guest, and the sheet free-standing, with no substrate, metal film or field. Energies are static, with no zero-point or thermal terms, and with collinear spin and no spin–orbit coupling.", "search": "The learned potential PET-MAD-S 1.6 proposed the structures: it dropped the atom on up to ten spots of each face (or of one, where they're alike) and put it at 16 random places in the sheet, all within 3.2 Å of the cell's middle, and relaxed 2 ways through, of which 1 had its minima relaxed in DFT. The minima and tops given here were then relaxed in r²SCAN+rVV10, with every atom free and the cell fixed, the tops by a climbing elastic band. The atom was also dropped on any of the usual sites that those lacked in r²SCAN+rVV10 itself. The path is the lowest over all those hops, which may be joined through copies by symmetry. Hops that looked far lower than the highest weren't climbed. No path was tried on which the atom stays behind in place of one of the sheet's, so a lower route may exist.", "lab_check": "The barriers are unchecked, as we found no measured one for a metal's passage through a known opening. Against related measurements, mostly on supported sheets or bulk crystals, r²SCAN+rVV10 missed two of our marks. Taking a top under the free atom's energy plus 0.3 eV as passable, it gave 4 of 5 reported outcomes (3 of them inferred with DFT's help), but not the only one that was blocked, Au at bilayer silica. For K on graphene it gave a binding 46% (0.46 eV) stronger, and a height just over 7% lower, than those on graphite, against marks of 25% and 7%. It met our marks on 6 bond lengths in graphene's holes (1.2% off on average; 4 are EXAFS fits of N-doped carbon powders) and on adatoms' sites and magnetism (5 of 6 right, but not Co's site).", "known_errors": "The search can miss a lower path or minimum. A second one, with other random starts and twice the effort, moved 5 of 58 random cases' barriers by over 0.1 eV: one down by 0.4 eV (53%), and four up by 8 to 14%. Another learned potential led DFT to a barrier over 0.1 eV lower in 2 of 27 (by 4 to 5%), and to such a deeper minimum in 1 of 28 (by 7% of its binding). Cells about twice as large moved 10 barriers by 0.05 eV on average (1.5% of their mean, but 45% of the smallest), and their binding energies by up to 7%, though the cases that depend most on the k-mesh weren't among them. In 4 cases VASP, on the same structures, differed by up to 0.02 eV in the barrier (at most 8%) and up to 0.13 eV in the binding energy (29% of that one).", "definitions": "A minimum counts if the guest has pulled none of the sheet's atoms from its place, or else only where no other was found. A landing is the lowest such one that an atom dropped from that side relaxed into, which can lie within the sheet, or at which the proposed paths stopped at over 2.6 Å from the middle on that side, if the way from there has the same top. A barrier is the path's top over that landing, so it leaves out the energy to get away again afterwards. The binding energy is the free atom's and the empty sheet's, less that of the deepest minimum that counts, which needn't lie on the path. A height is over the sheet's middle plane, as that lies about the atom. The solid metal is hcp Cd.", "empty_sheet": {"cell": "Si28O56", "unstrained_lattice_constant_A": 5.262, "faces_are_alike": true, "widest_straight_channel_radius_to_the_nuclei_A": 2.62, "cell_moment_muB": {"r²SCAN+rVV10": 0.0, "HSE06+rVV10": 0.0, "rev-vdW-DF2": 0.0, "RPBE": 0.0}, "highest_filled_and_lowest_empty_level_from_the_upper_vacuum_eV": {"r²SCAN+rVV10": [-8.43, -2.34], "HSE06+rVV10": [-9.31, -2.25]}}, "free_atom_moment_muB": {"r²SCAN+rVV10": 0.0, "HSE06+rVV10": 0.0, "rev-vdW-DF2": 0.0, "RPBE": 0.0}, "energies": {"barrier_from_above_eV": {"r²SCAN+rVV10": 1.45, "HSE06+rVV10": 1.61, "rev-vdW-DF2": 1.68, "RPBE": 2.34}, "binding_energy_eV": {"r²SCAN+rVV10": 0.15, "HSE06+rVV10": 0.14, "rev-vdW-DF2": 0.1, "RPBE": -0.15}, "top_over_the_free_atom_eV": {"r²SCAN+rVV10": 1.3, "HSE06+rVV10": 1.47, "rev-vdW-DF2": 1.58, "RPBE": 2.48}, "deepest_minimum_over_the_solid_metal_eV": {"r²SCAN+rVV10": 1.18}, "top_over_the_solid_metal_eV": {"r²SCAN+rVV10": 2.63}}, "agreement": {"barrier_from_above": "The 4 functionals span 0.89 eV (61% of r²SCAN+rVV10's value), and agree on the sign.", "binding_energy": "The 4 functionals span 0.30 eV (200% of r²SCAN+rVV10's value), and differ in sign.", "top_over_the_free_atom": "The 4 functionals span 1.18 eV (91% of r²SCAN+rVV10's value), and agree on the sign."}, "rates": {"about": "log₁₀ of the passages a second of an atom at the upper landing, by Arrhenius's law with an assumed, and not calculated, attempt frequency of 10¹³ per second. It leaves out getting away on the far side, and the atom's leaving by easier ways.", "at_100_C": {"r²SCAN+rVV10": -6.6, "HSE06+rVV10": -8.7, "rev-vdW-DF2": -9.7, "RPBE": -18.6, "spread_in_decades": 12.0}, "at_400_C": {"r²SCAN+rVV10": 2.1, "HSE06+rVV10": 0.9, "rev-vdW-DF2": 0.4, "RPBE": -4.5, "spread_in_decades": 6.7}}, "landing_from_above": {"height_A": 4.77, "nearest_neighbours_A": {"O": [3.71, 3.71, 3.71, 3.72, 3.72, 3.72], "Si": [4.38, 4.38, 4.38, 4.38, 4.39, 4.39]}, "guest_hirshfeld_moment_muB": 0.0, "guest_bader_charge_e": 0.05, "largest_move_of_a_sheet_atom_A": 0.02, "cell_moment_muB": {"r²SCAN+rVV10": 0.0, "HSE06+rVV10": 0.0, "rev-vdW-DF2": 0.0, "RPBE": 0.0}, "highest_filled_and_lowest_empty_level_from_the_upper_vacuum_eV": {"r²SCAN+rVV10": [-5.71, -2.42], "HSE06+rVV10": [-5.84, -2.3]}}, "top_of_the_path": {"height_A": 2.14, "nearest_neighbours_A": {"O": [2.74, 2.74, 2.74, 2.74, 2.74, 2.74], "Si": [3.12, 3.12, 3.12, 3.12, 3.12, 3.12]}, "guest_hirshfeld_moment_muB": 0.0, "guest_bader_charge_e": 0.16, "largest_move_of_a_sheet_atom_A": 0.12, "cell_moment_muB": {"r²SCAN+rVV10": 0.0, "HSE06+rVV10": 0.0, "rev-vdW-DF2": 0.0, "RPBE": 0.0}, "highest_filled_and_lowest_empty_level_from_the_upper_vacuum_eV": {"r²SCAN+rVV10": [-5.02, -2.14], "HSE06+rVV10": [-5.32, -2.03]}, "energy_of_bending_the_sheet_alone_eV": 0.26}, "path": {"about": "From above to below, in r²SCAN+rVV10. Energies count from the landing from above, and the images' include the smearing's entropy.", "steps": [{"minimum_eV": 0.0, "height_A": 4.77, "nearest_neighbours_A": {"O": [3.71, 3.71, 3.71, 3.72, 3.72, 3.72], "Si": [4.38, 4.38, 4.38, 4.38, 4.39, 4.39]}}, {"hop": "climbed", "top_eV": 1.45, "images_height_A": [4.77, 4.18, 3.43, 2.82, 2.14, 1.37, 0.66, 0.0], "images_eV": [0.0, 0.07, 0.49, 1.1, 1.45, 1.09, 0.55, 0.32], "images_cell_moment_muB": [0, 0, 0, 0, 0, 0, 0, 0]}, {"minimum_eV": 0.32, "height_A": 0.0, "nearest_neighbours_A": {"O": [3.12, 3.12, 3.12, 3.12, 3.12, 3.12], "Si": [3.45, 3.45, 3.45, 3.45, 3.45, 3.45]}}, {"hop": "a copy of another by symmetry", "top_eV": 1.45, "images_height_A": [-0.0, -0.66, -1.37, -2.14, -2.82, -3.43, -4.18, -4.77], "images_eV": [0.32, 0.55, 1.09, 1.45, 1.1, 0.49, 0.07, 0.0], "images_cell_moment_muB": [0, 0, 0, 0, 0, 0, 0, 0]}, {"minimum_eV": 0.0, "height_A": -4.77, "nearest_neighbours_A": {"O": [3.71, 3.71, 3.71, 3.72, 3.72, 3.72], "Si": [4.38, 4.38, 4.38, 4.38, 4.39, 4.39]}}]}, "structures": {"about": "Cartesian positions in Å, from r²SCAN+rVV10, of the guest and of 24 of the sheet's atoms about its way.", "cell": [[13.155, 4.557, 0.0], [-10.524, 9.114, 0.0], [0.0, 0.0, 18.0]], "empty": ["Si 0.00 3.04 1.61", "O 0.00 3.04 0.00", "Si 0.00 3.04 -1.61", "Si 2.63 1.52 1.61", "O 2.63 1.52 0.00", "Si 2.63 1.52 -1.61", "O 1.32 2.29 2.15", "O 1.31 2.26 -2.15", "O 2.62 0.00 2.15", "O 2.65 0.00 -2.15", "O -1.31 2.27 2.15", "O -1.32 2.29 -2.15", "Si -2.63 -1.52 1.61", "Si -2.63 -1.52 -1.61", "Si 0.00 -3.04 1.61", "O 0.00 -3.04 0.00", "Si 0.00 -3.04 -1.61", "O -1.31 -2.27 2.15", "O -1.32 -2.29 -2.15", "O -2.64 0.00 2.15", "O -2.62 0.00 -2.15", "O 2.63 -1.52 0.00", "O 1.32 -2.29 2.15", "O 1.31 -2.26 -2.15"], "landing_from_above": ["Cd 0.00 0.01 4.77", "Si 0.00 3.04 1.61", "O 0.00 3.04 0.00", "Si 0.00 3.04 -1.61", "Si 2.63 1.52 1.61", "O 2.63 1.52 0.00", "Si 2.63 1.52 -1.61", "O 1.31 2.28 2.15", "O 1.30 2.25 -2.15", "O 2.63 0.00 2.15", "O 2.66 0.00 -2.15", "O -1.32 2.28 2.15", "O -1.33 2.30 -2.15", "Si -2.63 -1.52 1.61", "Si -2.63 -1.52 -1.61", "Si 0.00 -3.04 1.61", "O 0.00 -3.04 0.00", "Si 0.00 -3.04 -1.61", "O -1.31 -2.28 2.15", "O -1.33 -2.31 -2.15", "O -2.63 0.00 2.15", "O -2.60 0.00 -2.15", "O 2.63 -1.52 0.00", "O 1.32 -2.28 2.15", "O 1.30 -2.25 -2.15"], "top_of_the_path": ["Cd 0.00 0.00 2.15", "Si -0.01 3.07 1.61", "O -0.01 3.06 0.01", "Si 0.00 3.04 -1.61", "Si 2.65 1.55 1.61", "O 2.65 1.54 0.01", "Si 2.63 1.52 -1.61", "O 1.36 2.38 2.16", "O 1.31 2.28 -2.14", "O 2.74 0.01 2.15", "O 2.64 0.00 -2.14", "O -1.38 2.37 2.16", "O -1.32 2.28 -2.14", "Si -2.65 -1.55 1.61", "Si -2.63 -1.52 -1.60", "Si 0.01 -3.07 1.61", "O 0.01 -3.06 0.01", "Si 0.00 -3.04 -1.61", "O -1.36 -2.38 2.16", "O -1.31 -2.29 -2.14", "O -2.74 -0.01 2.16", "O -2.63 0.00 -2.14", "O 2.66 -1.52 0.01", "O 1.38 -2.37 2.16", "O 1.32 -2.27 -2.14"]}, "run_times": ["relaxation with r²SCAN+rVV10 in our DFT code (12 atoms): 12 s on 8 vCPUs (AMD EPYC).", "starting structures, relaxed by the learned potential PET-MAD-S 1.6 (84 atoms): 62 s on 4 vCPUs (AMD EPYC).", "r²SCAN+rVV10 relaxations in our DFT code, with searches for lower electronic states, 7 runs (84 to 85 atoms): 29 to 200 s each on 16 vCPUs (AMD EPYC).", "a search for resting places and paths, by the learned potential PET-MAD-S 1.6 (85 atoms): 179 s on 8 vCPUs (Intel Xeon).", "r²SCAN+rVV10 climbing elastic band in our DFT code, with a search for lower electronic states at its top (85 atoms): 198 s on 16 vCPUs (AMD EPYC).", "single points in our DFT code, with searches for lower electronic states, by r²SCAN+rVV10, rev-vdW-DF2, RPBE, 4 runs (1 to 85 atoms): 30 to 115 s each on 16 vCPUs (AMD EPYC).", "HSE06+rVV10 single point in our DFT code, started from r²SCAN+rVV10's, with searches for lower electronic states, 3 runs (1 to 85 atoms): 18 to 31 s each on one H100.", "single points in our DFT code, with searches for lower electronic states, by r²SCAN+rVV10 (84 atoms): 55 s on 16 vCPUs (AMD EPYC).", "HSE06+rVV10 single point in our DFT code, started from r²SCAN+rVV10's, with searches for lower electronic states (84 atoms): 18 s on one H200.", "r²SCAN+rVV10 relaxation of the solid metal in our DFT code (2 atoms): 16 s on 8 vCPUs (Intel Xeon)."]}